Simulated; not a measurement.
{"formula": "C5H8N4O", "space_group": "P2_1/c", "property": "orbital make-up of the electronic states", "method": {"name": "r²SCAN+rVV10, with Löwdin's projections of the states", "program": "our DFT code", "known_error": "In our tests on 61 crystals, our DFT code and VASP agreed within 0.05 eV on a centre and 1 point on a share nine times in ten, but another choice of orbitals often changes a share by 10 to 60% of itself, and typically moves a centre by 0.1 eV, or by 0.3 for an early metal's d and 0.7 for a metal's p."}, "notes": ["Our DFT code projects the states on free atoms' orbitals, made orthogonal by Löwdin's method, and our own script averages over energy, so counts and shares are approximate.", "A shell's centre is the mean energy of the middle 80% of its filled states, over all its element's atoms, and its marks are the means around their 10% and 90% points. Its count includes its share of the bonds, so a formally empty shell has one too.", "What a shell has below the lowest energy that is counted, as in the 2s bands of N, O and F, is left out, so its count can be short.", "Energies are from the valence-band top, and states are counted down to −12 eV. A shell may have gaps between its marks, so its centre is a mean and needn't be a level. Weight in a distant band can pull a mark far out, and the centre too.", "The shares of the highest filled and the lowest empty state are means over any states that are degenerate with them. Those within 0.3 eV can differ, since a flatter band nearby can outweigh that state.", "The rest of the states lies in shells that aren't named, such as most elements' outer s, or in no orbital, as between the atoms.", "The remaining notes are on the crystal's structure and ground state.", "In a crystal of molecules, the gap in r²SCAN+rVV10 was typically 35 to 45% narrower than by G₀W₀ in our tests."], "structure": {"cell": {"a": 5.833, "b": 12.454, "c": 9.876, "beta": 112.5}, "sites": [["C", "4e", 0.01, 0.0267, 0.2132], ["C", "4e", 0.2195, 0.7363, 0.6103], ["C", "4e", 0.4349, 0.6679, 0.6381], ["C", "4e", 0.4639, 0.1178, 0.7258], ["C", "4e", 0.4669, 0.1477, 0.968], ["H", "4e", 0.0296, 0.167, 0.5381], ["H", "4e", 0.1277, 0.5308, 0.2377], ["H", "4e", 0.0755, 0.5491, 0.4018], ["H", "4e", 0.0855, 0.5539, 0.7229], ["H", "4e", 0.1254, 0.175, 0.3025], ["H", "4e", 0.1931, 0.7172, 0.9024], ["H", "4e", 0.3129, 0.1188, 0.2255], ["H", "4e", 0.3216, 0.0777, 0.3912], ["O", "4e", 0.1212, 0.7423, 0.7029], ["N", "4e", 0.1315, 0.7075, 0.9851], ["N", "4e", 0.2104, 0.1047, 0.289], ["N", "4e", 0.3815, 0.077, 0.6107], ["N", "4e", 0.3934, 0.1324, 0.0604]], "relaxed_in": "r²SCAN+rVV10", "starting_structure": "a measured one from the Crystallography Open Database"}, "values": {"filled_shells": {"C 2p": {"electrons_per_atom": 2.5, "centre_eV": -5.47, "lower_mark_eV": -9.8, "upper_mark_eV": -2.1}, "H 1s": {"electrons_per_atom": 0.5, "centre_eV": -6.62, "lower_mark_eV": -9.3, "upper_mark_eV": -4.1}, "O 2p": {"electrons_per_atom": 4.7, "centre_eV": -3.25, "lower_mark_eV": -7.3, "upper_mark_eV": -1.3}, "N 2p": {"electrons_per_atom": 3.8, "centre_eV": -5.01, "lower_mark_eV": -9.0, "upper_mark_eV": -1.3}}, "shares_within_0.3_eV_of_the_valence_band_top_percent": {"N 2p": 49, "C 2p": 44, "O 2p": 5, "the rest": 1}, "shares_within_0.3_eV_of_the_conduction_band_bottom_percent": {"C 2p": 44, "N 2p": 41, "H 1s": 2, "O 2p": 1, "the rest": 12}, "shares_of_the_highest_filled_state_percent": {"N 2p": 49, "C 2p": 44, "O 2p": 5, "the rest": 1}, "shares_of_the_lowest_empty_state_percent": {"C 2p": 44, "N 2p": 41, "H 1s": 3, "the rest": 12}}, "ground_state": {"method": "r²SCAN+rVV10", "program": "our DFT code", "energy_above_hull_meV_per_atom": 177, "magnetic_order": "none"}, "run_times": {"this_property": ["Our DFT code, r²SCAN+rVV10 single point with density of states (72 atoms, 45 k-points, 300-point k-mesh for the density of states): 81 s on 16 vCPUs (AMD EPYC)."]}}